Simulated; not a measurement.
{"formula": "NiSiF6", "space_group": "R-3", "property": "electric field gradients and quadrupole couplings", "method": {"name": "r²SCAN+U (U = 2.4 eV on Ni)", "program": "our DFT code", "known_error": "In our tests on 74 crystals, none a known magnet or with a U, 83 quadrupole couplings lay typically 10% from the measured ones, but small ones can be far off, and in four salts with nearly degenerate d orbitals Fe's Mössbauer splittings were mostly 1.6 to 3 times too large."}, "notes": ["The gradients are for atoms at rest. Vzz is the tensor's principal value of largest size. A coupling is the size of eQVzz/h, for the isotope's tabulated quadrupole moment Q (Stone, IAEA, INDC(NDS)-0833, 2021).", "The gradient at Ni is less sure than the known error says. In our repeats of gradients over 0.3 × 10²¹ V/m² that passed our other checks, our DFT code's and VASP's sizes differed by over a quarter at 17 of 48 sites of Ni and 12 of 44 of Ir, against 4% of all others.", "The gradients are those of the magnetic state, whose order, uneven filling of the orbitals or slight distortion can give a site a gradient or an asymmetry that the structure's symmetry forbids. Where it makes a site's atoms differ, the largest is given. An NQR line leaves out the hyperfine field of that order, which would split it.", "The remaining notes are on the crystal's structure and ground state.", "In our tests on five chlorides and bromides, the gap in r²SCAN with a U was up to 1.5 eV too narrow. We have tested no fluoride, whose gap may be several eV too narrow.", "r²SCAN+U can choose the wrong magnetic order, or give one to a crystal that really has none."], "caution": "The crystal's structure or ground state is in some doubt; see the notes after the results.", "structure": {"cell": {"a": 4.828, "c": 12.817}, "sites": [["Ni", "3a", 0, 0, 0], ["Si", "3b", 0, 0, 0.5], ["F", "18f", 0.0329, 0.397, 0.2428]], "relaxed_in": "r²SCAN+U (U = 2.4 eV on Ni)", "starting_structure": "a calculated one from the Alexandria database"}, "values": {"sites": {"Ni": {"Vzz_1e21_V_per_m2": -0.199, "asymmetry": 0.0, "Vzz_axis": "along c", "isotope": "61Ni", "quadrupole_coupling_size_MHz": 0.778, "highest_NQR_line_MHz": 0.389}, "Si": {"Vzz_1e21_V_per_m2": -0.12, "asymmetry": 0.0}, "F": {"Vzz_1e21_V_per_m2": 15.0, "asymmetry": 0.21}}}, "ground_state": {"method": "r²SCAN+U", "program": "our DFT code", "energy_above_hull_meV_per_atom": 0, "magnetic_order": "ferromagnetic", "kind_of_order_is_decided_in_this_method": false}, "notes_on_the_results": {"notes": ["By Löwdin's projections, Ni's d orbitals hold 8.16 electrons, and dxy + dx²−y² − (dxz + dyz)/2 − dz² is +0.01, with z along the axis of Vzz. These counts move charge from anions to cations, so they compare only between sites with like neighbours, and to about 0.03 electron. A positive imbalance makes Vzz more positive, but uneven p orbitals, which aren't counted, often outweigh it.", "The remaining notes are on the crystal's structure and ground state.", "The magnetic order is undecided, since the lowest states are too close to rank with confidence.", "The gap depends on the order: in r²SCAN+U and on the same k-points, another state, with opposed spins and no net moment, has a gap that is 0.18 eV wider."]}, "run_times": {"this_property": ["Our DFT code, r²SCAN+U single point with electric field gradients (8 atoms, 8×8×8 k-mesh, spin-polarised): 28 s on 4 vCPUs (AMD EPYC).", "Our DFT code, r²SCAN+U single point (8 atoms, 8×8×8 k-mesh, spin-polarised): 35 s on 4 vCPUs (AMD EPYC).", "Together these used 4.2 vCPU-minutes."]}}